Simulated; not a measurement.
{"formula": "SrAgAs", "space_group": "P6_3/mmc", "property": "quasiparticle band gap", "method": {"name": "G₀W₀ from HSE06 with the DFT code's correction for the incomplete basis, without phonons or spin–orbit coupling, but for the values that name the coupling", "program": "The DFT code, with the basis correction from", "known_error": "In our tests on 27 compounds of Ag, G₀W₀ from HSE06 with the basis correction and the self-energy's diagonal alone missed 14 measured band gaps by 0.3 eV on average (by 11% in the median) and by 0.8 at worst, and was too wide in 13 and too narrow in 1. It lay from 0.01 eV above to 1.25 eV above the 13 measured optical gaps, which excitons can lower, and differed from them by 20% in the median. Spin–orbit coupling was included in 1 of those tests."}, "notes": ["For the gap with spin–orbit coupling, each band edge is moved as the coupling moves it in r²SCAN."], "caution": "The crystal's structure or ground state is in some doubt; see the notes after the results.", "structure": {"cell": {"a": 4.537, "c": 8.379}, "sites": [["Sr", "2a", 0, 0, 0], ["Ag", "2c", "1/3", "2/3", 0.25], ["As", "2d", "1/3", "2/3", 0.75]], "relaxed_in": "r²SCAN", "starting_structure": "a measured one from the Crystallography Open Database"}, "values": {"band_gap_eV": 0.47, "gap_type": "direct", "valence_top_at": "Γ", "conduction_bottom_at": "Γ", "least_direct_gap_eV": 0.47, "numerical_error_eV": 0.25, "quasiparticle_weight_at_valence_top": 0.72, "quasiparticle_weight_at_conduction_bottom": 0.73, "gap_between_the_same_states_in_HSE06_eV": 0.36, "gap_between_the_same_states_with_bare_exchange_eV": 5.1, "band_gap_with_spin_orbit_eV": 0.42, "least_direct_gap_with_spin_orbit_eV": 0.42}, "ground_state": {"method": "r²SCAN", "program": "dft", "energy_above_hull_meV_per_atom": 0, "band_gap_eV": 0.1, "magnetic_order": "none"}, "notes_on_the_results": {"notes": ["On 81 k-points, with the screening and the empty bands cut off at 100 eV, G₀W₀'s gap is an unconverged 0.31 eV between the final edge states. Extrapolating the mesh, from 48 and 81 points, changes that by +0.02 eV. The DFT code's own correction for the incomplete basis, taken from two further runs on that finer mesh, one without it and one with it and with the program's own choice of bands and screening cutoff, changes it by +0.13 eV. The numerical error is about ±0.25 eV, mostly from the basis. The basis's share of that error isn't measured for this crystal, but is taken as 40% of the correction, and at least 0.25 eV.", "The compact d levels of Ag converge very slowly with the basis in GW, so where they form a band edge, the gap rests on the DFT code's correction for that basis, and may be off by a few tenths of an eV.", "With the coupling, r²SCAN's least direct gap is 0.06 eV. Its bands are taken not to be inverted, since the states on the gap's two sides don't exchange their weights on the elements.", "As is usual, this G₀W₀ takes only the self-energy's diagonal, and linearises the quasiparticle equation. The weights Z are from the runs without the basis correction.", "The DFT code gives the quasiparticle levels and their correction for the basis, and our own scripts extrapolate them in k-points and interpolate them onto a denser mesh of k-points.", "The remaining notes are on the crystal's structure and ground state.", "Learned potentials relaxed some other structures of this formula and put them higher, and DFT didn't calculate them, so one may still be lower."]}, "run_times": {"this_property": ["G₀W₀@HSE06 quasiparticle energies with their ground state (6 atoms, 48 k-points, 383 bands, 100 eV screening cutoff): 47 s on 4 vCPUs (AMD EPYC).", "G₀W₀@HSE06 quasiparticle energies with their ground state (6 atoms, 81 k-points, 383 bands, 100 eV screening cutoff): 25 s on 16 vCPUs (AMD EPYC).", "r²SCAN single point with band energies, 2 runs (6 atoms): 5 s (144 k-points, bands at 8 k-points) and 7 s (196 k-points, bands at 14 k-points) on 4 vCPUs (AMD EPYC).", "G₀W₀@HSE06 quasiparticle energies without the basis correction, with their ground state (6 atoms, 81 k-points, 383 bands, 100 eV screening cutoff): 1.7 min on 4 vCPUs (Intel Xeon).", "G₀W₀@HSE06 quasiparticle energies with the basis correction, with their ground state (6 atoms, 81 k-points, 248 bands, 100 eV screening cutoff): 82 s on 4 vCPUs (Intel Xeon).", "r²SCAN+SOC single point with band energies (6 atoms, 144 k-points, with a search for the band edges over many further k-points): 10 s on 16 vCPUs (AMD EPYC).", "r²SCAN+SOC single point with band energies (6 atoms, 144 k-points, bands at 8 k-points): 15 s on 4 vCPUs (AMD EPYC).", "Together these used 27 vCPU-minutes."]}}